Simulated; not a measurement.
{"formula": "Tb2FeGa8", "space_group": "P4/mmm", "property": "surface energy and work function", "of": {"face": "(0 0 1)", "terminations": ["TbGa, with 2 Ga at 2.15 Å and TbGa at 4.30 Å beneath it as cut", "2 Ga, with Fe at 1.30 Å beneath it as cut"]}, "method": {"name": "r²SCAN on a slab", "program": "our DFT code", "known_error": "In our r²SCAN tests on four faces of Fe and Ni, work functions were 0.25 to 1.0 eV too low, and Fe's mean surface energy matched measurement; other magnets' are untested."}, "notes": ["The slab was started in the crystal's magnetic order, and no other was tried at the face.", "The surface stress is rough: in our test on one face of a metal, it went from 0.8 to 1.9 N/m with the mesh and the thickness.", "The moments are sizes, for each element's outermost atoms, however deep those lie. Each is within a sphere whose radius is about 0.4 of its atom's shortest bond, so a change in that bond at the face changes the value by that alone.", "The cut breaks 22.4 Ga–Ga (2.98 Å) and 22.4 Tb–Ga (2.99 Å) bonds per nm², for the two new faces together.", "The slab's two sides differ, so its energy and stress are their means, and any pair of numbers is in the order of the terminations.", "The slab is bare and stoichiometric. A learned potential (PET-OMat) chose its cut and starting positions, from which r²SCAN relaxed it, with its middle held. A reconstruction may have been missed, and no other thickness was tried.", "The remaining notes are on the crystal's structure and ground state.", "Tb is calculated as trivalent, with its 4f electrons held in the core, so their moment and levels are left out. Its PAW file is pslibrary's, regenerated with an added f projector that was set by agreement with VASP.", "r²SCAN puts the magnetic metals Cr, Fe and Co too low in energy beside many of their compounds, so one that has been made can seem unstable, most of all where that element is among its competing phases.", "r²SCAN can give a metal moments that are too large, or that the real one lacks, and can choose the wrong order."], "values": {"mean_surface_energy_J_per_m2": 1.12, "work_function_eV": [3.02, 4.13], "mean_tensile_surface_stress_averaged_over_directions_N_per_m": 1.6, "outer_atoms_move_out_from_slab_middle_A": [{"Tb": 0.0, "Ga": -0.2}, {"Ga": -0.01}], "moment_within_spheres_of_topmost_atoms_μB": [{"Fe": 2.11}, {"Fe": 2.11}], "their_moment_within_spheres_in_the_crystal_μB": [{"Fe": 2.05}, {"Fe": 2.05}]}, "structure": {"cell": {"a": 4.221, "c": 11.127}, "sites": [["Tb", "2g", 0, 0, 0.3075], ["Fe", "1a", 0, 0, 0], ["Ga", "2e", 0, 0.5, 0.5], ["Ga", "2h", 0.5, 0.5, 0.3059], ["Ga", "4i", 0, 0.5, 0.1169]], "relaxed_in": "r²SCAN", "starting_structure": "a calculated one from the Materials Project", "slab": {"atoms": 22, "thickness_A": 11.1, "surface_cell": {"a": 5.97, "b": 5.97, "gamma": 90.0}}}, "ground_state": {"method": "r²SCAN", "program": "our DFT code", "energy_above_hull_meV_per_atom": 20, "magnetic_order_without_4f_moments": "antiferromagnetic"}, "run_times": {"this_property": ["The learned potential PET-OMat, first guess at the structure, which DFT may not use (22 atoms): 10 s on 4 vCPUs (AMD EPYC).", "The learned potential PET-OMat, screening and relaxations of candidate slabs, 3 runs (at most 96 atoms): from 90 s (1 face) to 4.8 min (9 faces) on 16 vCPUs (AMD EPYC), summing to 8.2 min.", "Our DFT code, r²SCAN relaxation in a fixed cell, 4 runs (spin-polarised, cell with vacuum): from 33 s (22 atoms, 49 k-points, 5 steps) to 17 min (66 atoms, 20 k-points, 7 steps) on 16 vCPUs (AMD EPYC), summing to 36 min.", "Our DFT code, r²SCAN single point, 7 runs (spin-polarised): from 37 s (22 atoms, 100 k-points, cell with vacuum) to 13 min (66 atoms, 35 k-points, cell with vacuum) on 16 vCPUs (AMD EPYC), summing to 31 min.", "Together these used 20 vCPU-hours.", "These runs were for 4 cuts of its faces together."]}}